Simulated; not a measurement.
{"formula": "SiC", "space_group": "R3m", "property": "band gap under pressure", "method": {"name": "r²SCAN, from cells of slightly less and more volume with the shape and atoms relaxed, at 0 K", "program": "dft", "known_error": "In our tests of r²SCAN on nine mostly stiff crystals without moments, the gap's dE/d ln V was on average 1.0 eV from the measured one and its dE/dP 7 meV per GPa, though a soft crystal's error per GPa can be many times that."}, "notes": ["The remaining notes are on the crystal's structure and ground state.", "The gap in r²SCAN is typically 20 to 30% too narrow, by our tests."], "caution": "Some of these results are doubtful; see the notes after them.", "structure": {"cell": {"a": 3.079, "c": 60.41}, "sites": [["Si", "3a", 0, 0, 0], ["Si", "3a", 0, 0, 0.0834], ["Si", "3a", 0, 0, 0.2083], ["Si", "3a", 0, 0, 0.2917], ["Si", "3a", 0, 0, 0.4584], ["Si", "3a", 0, 0, 0.5833], ["Si", "3a", 0, 0, 0.7084], ["Si", "3a", 0, 0, 0.8333], ["C", "3a", 0, 0, 0.0312], ["C", "3a", 0, 0, 0.1146], ["C", "3a", 0, 0, 0.2395], ["C", "3a", 0, 0, 0.3229], ["C", "3a", 0, 0, 0.4896], ["C", "3a", 0, 0, 0.6147], ["C", "3a", 0, 0, 0.7397], ["C", "3a", 0, 0, 0.8646]], "relaxed_in": "r²SCAN", "starting_structure": "a measured one from the Crystallography Open Database"}, "values": {"gap_slope_with_pressure_meV_per_GPa": -0.9, "gap_slope_with_log_volume_eV": 0.2, "least_direct_gap_slope_with_log_volume_eV": 0.03, "hydrostatic_bulk_modulus_GPa": 228}, "measured": ["Measured on SiC (β, F-43m): bulk modulus 220 GPa.", "Measured on SiC (phase not stated): bulk modulus 230.2 GPa (Birch-Murnaghan fit to 68.4 GPa with K0' = 4, diamond anvil cell compression).", "Measured on SiC (zinc-blende (B3, 3C), F-43m): bulk modulus 221 GPa (powder, 300 K, in situ synchrotron XRD).", "Measured on SiC (3C, F-43m): pressure slope of the gap -4 meV/GPa (indirect gap, initial slope at zero pressure, corrected for TO(X) phonon shift, optical absorption).", "Measured on SiC (3C, F-43m): pressure slope of the gap -3.4 meV/GPa (from re-analysis of measured pressure data)."], "ground_state": {"method": "r²SCAN", "program": "dft", "energy_above_hull_meV_per_atom": 0, "band_gap_eV": 2.09, "magnetic_order": "none"}, "notes_on_the_results": {"notes": ["With 2% less and more volume (steps of 0.02 in ln V), and the shape and atoms relaxed, the pressure changes by +4.73 and −4.38 GPa, which is a bulk modulus of 228 GPa. Each 1% of volume changes a by 0.33% and c by 0.33%.", "The r²SCAN gap changes by −4 meV when squeezed and by +4 meV when stretched, so dE/d ln V is 0.20 eV and dE/dP is −0.9 meV per GPa.", "The least direct gap changes by −1 meV when squeezed and by 0 meV when stretched, so its dE/d ln V is 0.03 eV and its dE/dP is −0.1 meV per GPa.", "A slope of under 1 eV in the volume is within the method's error, so even its sign is unsure.", "The remaining notes are on the crystal's structure and ground state.", "One structure of this formula that might lie lower, SiC (a second form in space group R3m, with 98 atoms in its primitive cell), went uncalculated, so the energy above the hull may be too low."]}, "run_times": {"this_property": ["r²SCAN relaxation in a fixed cell, 5 runs (16 atoms, 289 k-points): from 9 s (2 steps) to 12 s (4 steps) on 16 vCPUs (AMD EPYC), summing to 53 s.", "r²SCAN single point with band energies, 3 runs (16 atoms, 64 k-points): from 11 s (bands at 25 k-points) to 13 s (bands at 30 k-points) on 4 vCPUs (AMD EPYC), summing to 35 s.", "Together these used 16 vCPU-minutes."]}}